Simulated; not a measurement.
{"formula": "CaPd4Al8", "space_group": "I4/mmm", "property": "plasma frequency and Fermi velocity", "method": {"name": "r²SCAN", "program": "The DFT code and BoltzTraP2 26.3.1", "known_error": "In our tests on 28 metals, its plasma frequencies missed the measured ones by 13% in the median and were mostly too high, most of all in the magnets Fe and FeSn, at 1.7 and 2.6 times the measured."}, "notes": ["BoltzTraP2 interpolated the bands from 265 irreducible k-points. The sums over the Fermi surface are at 300 K, without spin–orbit coupling. The plasma frequency is Drude's, unscreened. All electrons are taken to have one mean free path λ, which isn't calculated. Correlations that make electrons heavier are left out."], "structure": {"cell": {"a": 8.811, "c": 5.407}, "sites": [["Ca", "2a", 0, 0, 0], ["Pd", "8f", 0.25, 0.25, 0.25], ["Al", "8i", 0.3485, 0, 0], ["Al", "8j", 0.2762, 0.5, 0]], "relaxed_in": "r²SCAN", "starting_structure": "a calculated one from the Alexandria database"}, "values": {"plasma_frequency_eV": 4.55, "rms_fermi_velocity_1e5_m_per_s": 7.3, "resistivity_times_mean_free_path_1e-16_ohm_m2": 18.0, "lowest_plasma_frequency_eV": 3.95, "highest_plasma_frequency_eV": 4.82, "resistivity_times_mean_free_path_along_best_axis_1e-16_ohm_m2": 16.5, "resistivity_times_mean_free_path_along_worst_axis_1e-16_ohm_m2": 22.0}, "ground_state": {"method": "r²SCAN", "program": "dft", "energy_above_hull_meV_per_atom": 33, "magnetic_order": "none"}, "notes_on_the_results": {"notes": ["The plasma frequency is 4.82 eV in the ab plane and 3.95 along c, with a root mean square of 4.55. On their own k-mesh, these sums have 0.24 states per eV and atom at the Fermi level.", "The resistivity times λ is 16.5 × 10⁻¹⁶ Ω m² in the ab plane and 22.0 along c, with a harmonic mean of 18.0."]}, "run_times": {"this_property": ["r²SCAN single point with band energies (13 atoms, 256 k-points, bands at 46 k-points): 21 s on 4 vCPUs (AMD EPYC).", "r²SCAN single point with band energies, 4 runs (13 atoms, 256 k-points): from 11 s (bands at 120 k-points) to 19 s (bands at 320 k-points) on 16 vCPUs (AMD EPYC), summing to 55 s.", "BoltzTraP2, band interpolation and Boltzmann transport, 3 runs (13 atoms): from 7 s (6 bands, 120 irreducible k-points) to 8 s (5 bands, 46 irreducible k-points) on 4 vCPUs (Intel Xeon), summing to 22 s.", "Together these used 18 vCPU-minutes."]}}